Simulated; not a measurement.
{"formula": "CsFe2S3", "space_group": "Cmcm", "property": "refractive index and optical absorption", "method": {"name": "r²SCAN+rVV10 by independent particles, moved to HSE06's gap, without excitons, local fields, phonons or spin–orbit coupling", "program": "dft", "known_error": "We have no test on magnets, and in our tests on 54 other crystals with direct gaps over 1.2 eV, it missed the refractive index measured below the gap by 3% on average."}, "notes": ["In a magnet one shift for all transitions is crude, and those within an ion's own shell, which colour many such crystals, are missing. Its magnetic order, with its orbitals, has less symmetry than the given structure, and so adds to any difference between polarisations. Domains, or warmth, would average that part out.", "HSE06 can open a false gap in a magnetic chalcogenide, pnictide or intermetallic compound of V, Cr, Fe, Co or Ni that is really a metal, or make a real gap far too wide: in one of our tests three times the measured one.", "The onsets share the error of HSE06's gap. In our tests on 44 magnetic insulators of 3d metals, HSE06 missed the measured gap, mostly an edge of absorption, by 0.7 eV on average, and was usually too wide.", "The remaining notes are on the crystal's structure and ground state.", "Without a U, the gap in r²SCAN+rVV10 of a compound with moments on an open d shell can be several times too narrow.", "r²SCAN+rVV10 can choose the wrong magnetic order, or give one to a crystal that really has none."], "caution": "Some of these results are doubtful; see the notes after them.", "structure": {"cell": {"a": 9.443, "b": 11.457, "c": 5.501}, "sites": [["Cs", "4c", 0, 0.1656, 0.25], ["Fe", "8e", 0.3594, 0, 0], ["S", "4c", 0, 0.614, 0.25], ["S", "8g", 0.2325, 0.8918, 0.25]], "relaxed_in": "r²SCAN+rVV10", "starting_structure": "a measured one from the Crystallography Open Database"}, "values": {"refractive_index_at_long_wavelengths": 2.41, "electronic_permittivity": 5.8, "refractive_index_at_589_nm": 2.72, "refractive_index_at_589_nm_by_polarisation": {"along a": 2.85, "along b": 2.32, "along c": 2.96}, "birefringence_at_long_wavelengths": 0.435, "birefringence_at_589_nm": 0.632, "abbe_number": null, "onset_of_direct_absorption_at_1_per_μm_eV": 2.51, "onset_above_band_gap_eV": 0.03, "onset_of_direct_absorption_at_10_per_μm_eV": 2.61, "direct_absorption_at_589_nm_per_μm": 0, "efficiency_of_an_ideal_solar_cell_0.5_μm_thick_by_direct_absorption_percent": 12.3}, "ground_state": {"method": "r²SCAN+rVV10", "program": "dft", "energy_above_hull_meV_per_atom": 0, "magnetic_order": "antiferromagnetic"}, "notes_on_the_results": {"notes": ["Every transition is moved up by 1.08 eV, which makes the least direct gap 2.48 eV, as in HSE06. That is also its band gap.", "The transition across r²SCAN+rVV10's least direct gap is weak: its Kane energy 2|p|²/m is 0.03 eV, as a mean over polarisations (0.04 along a, 0.03 along b and 0.01 along c). That is summed over the 2 transitions within about 0.03 eV of the lowest. The first transition at that point whose mean Kane energy is 1 eV or more lies 1.47 eV higher.", "The polarisations' onsets lie close together: their spread, from where one reaches 1 per μm to where all do, is 0.07 eV.", "Up to 9 eV, the mean ε₂, smoothed, has peaks of 6.8 at 3.1 eV, 6.8 at 3.7 eV, 3.4 at 5.3 eV and 4.0 at 8.1 eV.", "The mean index rises by 0.6449 from 656 to 486 nm, for an Abbe number of 2.7, which doesn't count, since the crystal absorbs at or near those wavelengths.", "Sunlight (AM1.5G) offers 6.4 mA/cm² above the band gap of 2.48 eV, of which a film 500 nm thick on a mirror, with no reflection at its front, absorbs 6.1. With only the radiative loss of a perfect absorber with that gap, a film's efficiency would be 12.3%.", "The order of its spins splits polarisations that the given structure makes alike, so the spread of the onsets is unsure, and the birefringence may owe something to that order."]}, "run_times": {"this_property": ["HSE06 single point with band energies (24 atoms, 12 k-points, bands at 8 k-points, spin-polarised): 1.9 min on 16 vCPUs (AMD EPYC).", "r²SCAN+rVV10 single point with independent-particle optics, 2 runs (24 atoms, 64 k-points, spin-polarised): 1.8 min (1 k-point for the optics, 76 empty bands) and 47 min (149 empty bands) on 16 vCPUs (AMD EPYC).", "Together these used 14 vCPU-hours."]}}